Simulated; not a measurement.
{"formula": "Hg4Se3S", "space_group": "Pmn2_1", "property": "lattice thermal conductivity", "of": {"temperature_K": 600}, "method": {"name": "the phonons' Boltzmann equation with three-phonon, four-phonon and isotope scattering but none by electrons, and wave-like tunnelling between branches, on forces from r²SCAN+rVV10", "program": "The DFT code, phono3py 4.13 and FourPhonon 1.3, with our own scripts for the force constants", "known_error": "In our tests near 300 K, some in PBEsol, crystals that were too anharmonic for this method or had imaginary modes came out at 0.3 to 4 times the measured value."}, "notes": ["Se and S are ordered here on sites with like surroundings, over which a real sample may mix them at random. The conductivity is the ordered model's. Scattering by disorder is left out, so the disordered alloy's may be several times lower, above all where it mixes unlike masses.", "An element's sites are numbered in the order in which the structure lists them.", "The supercells' electrons are smeared by 0.2 eV, which weakens any anomaly that comes from the Fermi surface.", "Wavevectors q are in the reciprocal axes of the conventional cell.", "The values leave out spin–orbit coupling."], "caution": "Some of these results are doubtful; see the notes after them.", "values": {"conductivity_W_per_m_K": null}, "structure": {"cell": {"a": 8.591, "b": 7.447, "c": 7.035}, "sites": [["Hg", "2a", 0, 0.1547, 0], ["Hg", "2a", 0, 0.8276, 0.4856], ["Hg", "4b", 0.244, 0.671, 0.0025], ["Se", "2a", 0, 0.1619, 0.6215], ["Se", "4b", 0.2486, 0.333, 0.1232], ["S", "2a", 0, 0.8319, 0.1219]], "relaxed_in": "r²SCAN+rVV10", "starting_structure": "a calculated one from the Alexandria database"}, "ground_state": {"method": "r²SCAN+rVV10", "program": "dft", "energy_above_hull_meV_per_atom": 34, "magnetic_order": "none"}, "notes_on_the_results": {"notes": ["The conductivity isn't settled, since in displacements as large as thermal motion's at 600 K the cubic forces are 39.4% of the harmonic ones, and we trust force constants of the lattice at rest only up to 30%. The fitted force constants give no imaginary phonon.", "Its phonons' widths are on average 65.8% of their frequencies, counting none as over 100%, where we trust this perturbation theory only up to 8%. Without four-phonon scattering, whose calculated rates are unsure once they are so high, the mean width would be 12.7%. The solution itself came to 0.34 W/(m K), as a mean over directions. That and the figures below may be far off, and count as no values. In our tests, crystals that were too anharmonic mostly came out at 0.4 to 0.9 times their measured conductivities, but CuI at 4 times. The force constants were fitted to the forces in 86 randomly displaced supercells, without the long-range forces of Born charges, which need a gap.", "By direction, the solution came to 0.34 W/(m K) along a, 0.34 along b and 0.34 along c.", "In r²SCAN+rVV10 the crystal has no gap, or one of under 0.1 eV. Heat that electrons carry, which is most of a good metal's, is left out, and so is their scattering of phonons. In our test, InAs, InSb and black phosphorus, whose calculated gaps are under 0.1 eV, came within 13% of their measured conductivities. Cu, TiC and θ-TaN came within 15% of the lattice's part in published calculations that have that scattering, but W was 4 times as high. Al was about 2 to 3.5 times as high as published even without it. TiN, HfN, TaC and NbC, which were checked for their high values, were 4 to 9 times as high as published lattice parts.", "The heat capacity is 1.46 MJ/(m³ K). In displacements as large as classical thermal motion's, the cubic forces are 39% of the harmonic ones. The strongest bonds set that figure, which says little of a loosely held atom. Over all the modes, most of which carry little heat, the phonons' widths are on average 65.8% of their frequencies, and would be 12.7% without four-phonon scattering. Four-phonon collisions make 67% of the scattering of those that carry the heat.", "Half of the heat is carried by phonons below 66 cm⁻¹, and nine tenths below 85, in a spectrum that reaches 253 and whose widest gap runs from 179 to 244. Half is carried by free paths of over 0.74 nm, in modes that hold 2.6% of the heat capacity. Half is carried by phonons that are faster than 1.5 km/s, and half by those that live longer than 0.49 ps. These medians follow whichever modes still carry the heat, so more scattering can raise them.", "By frequency, in steps of 10 cm⁻¹ from zero, the shares of the heat are 6, 5, 4, 5, 7, 12, 18, 21, 15 and 1%, with 4% above 100. By branch, counted from the lowest at each wavevector, the first 6 carry 4, 5, 1, 1, 0 and 0%, and the other 42 together 89%.", "These are the 8 modes with the largest shares of the heat on this mesh of 441 wavevectors, each with its number of equivalent wavevectors, its frequency, speed and lifetime, and their joint share: branch 2 at q = (0, 1/7, 0), ×2, 7 cm⁻¹, 1.1 km/s, 5.9 ps, 1.4%; branch 17 at q = (1/7, 1/7, 1/3), ×8, 50 cm⁻¹, 2.3 km/s, 0.52 ps, 1.2%; branch 17 at q = (2/7, 1/7, 2/9), ×8, 47 cm⁻¹, 2.5 km/s, 0.45 ps, 1.1%; branch 17 at q = (2/7, 1/7, 1/9), ×8, 40 cm⁻¹, 2.6 km/s, 0.37 ps, 1.1%; branch 17 at q = (1/7, 3/7, 2/9), ×8, 60 cm⁻¹, 2.1 km/s, 0.60 ps, 1.1%; branch 2 at q = (1/7, 0, 0), ×2, 6 cm⁻¹, 1.1 km/s, 5.4 ps, 1.1%; branch 17 at q = (3/7, 2/7, 1/3), ×8, 68 cm⁻¹, 1.9 km/s, 0.70 ps, 1.0%; branch 17 at q = (3/7, 1/7, 1/9), ×8, 51 cm⁻¹, 2.3 km/s, 0.44 ps, 1.0%. The modes nearest Γ also stand for the longer waves that the mesh misses, so their shares, and those of the lowest frequencies, depend on the mesh. The four-phonon rates are sampled at random, so the lifetime and share of a mode that is scattered mostly that way can be far off.", "It would be 60% higher without four-phonon scattering, the same with one isotope of each element, and the same by relaxation times. Tunnelling between modes gives 86% of it, or 0.29 W/(m K), which is left out of the shares of the heat above. In grains of 100 nm, whose walls scatter every phonon, it is 0.34 W/(m K), or 100% as much. Of the heat in those grains, tunnelling aside, half is carried below 66 cm⁻¹ and nine tenths below 85, and the lowest three branches carry 9%. Tunnelling isn't calculated again for the mean values without four-phonon scattering, with one isotope of each element and in grains, but is held at 0.29 W/(m K).", "By the fitted force constants, the lowest optical mode at Γ is 8 cm⁻¹, moving the atoms mostly along a, with 88% of its kinetic energy on Hg (47% on Hg3 and 22% on Hg1) and 11% on Se; and the lowest mode of the waves that double the cell, at q = (0, 1/2, 0), is 8 cm⁻¹, with 87% of its kinetic energy on Hg (66% on Hg3 and 13% on Hg1) and 13% on Se (11% on Se2). Under 40 cm⁻¹ the fit can be off by tens of cm⁻¹, and can hide a weak instability.", "At 600 K its phonons are strongly damped. Heat then also shifts their frequencies, which is left out, and can change the value by a third or more.", "Its harmonic spectrum, by frozen waves, leaves it unsettled whether any mode is imaginary.", "The remaining notes are on the crystal's structure and ground state.", "The ground state's bands, in r²SCAN+rVV10, touch or overlap only slightly, and that functional can close a real gap."]}, "run_times": {"this_property": ["Drawing of randomly displaced supercells: 2 s on 4 vCPUs (Intel Xeon).", "r²SCAN+rVV10 single point, 46 runs: from 48 s to 3.3 min (both of those: 64 atoms, 18 k-points) on 16 vCPUs, summing to 70 min.", "r²SCAN+rVV10 single point, 19 runs: from 4 s (64 atoms, 18 k-points) to 6 s (80 atoms, 20 k-points) on one H100 GPU, summing to 87 s.", "r²SCAN+rVV10 single point, 25 runs: from 85 s (48 atoms, 18 k-points) to 11 min (64 atoms, 16 k-points) on 4 vCPUs, summing to 82 min.", "phono3py and FourPhonon, phonon Boltzmann transport with three-phonon scattering and randomly sampled four-phonon processes, after a fit of force constants to given forces (16 atoms, 441 three-phonon q-points): 2.9 min on 16 vCPUs (Intel Xeon).", "Together these used 25 vCPU-hours and 87 s of an H100."]}}